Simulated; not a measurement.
{"formula": "FeCu3", "space_group": "P-6m2", "property": "electric field gradients and quadrupole couplings", "method": {"name": "r²SCAN", "program": "dft", "known_error": "In our tests on 74 crystals, none a known magnet or with a U, 83 quadrupole couplings lay typically 10% from the measured ones, but small ones can be far off, and in four salts with nearly degenerate d orbitals Fe's Mössbauer splittings were mostly 1.6 to 3 times too large."}, "notes": ["The gradients are for atoms at rest. Vzz is the tensor's principal value of largest size. A coupling is the size of eQVzz/h, for the isotope's tabulated quadrupole moment Q (Stone, IAEA, INDC(NDS)-0833, 2021). A site's number counts its element's sites in the structure's order.", "The gradients are those of the magnetic state, whose order, uneven filling of the orbitals or slight distortion can give a site a gradient or an asymmetry that the structure's symmetry forbids. Where it makes a site's atoms differ, the largest is given. An NQR line leaves out the hyperfine field of that order, which would split it.", "The remaining notes are on the crystal's structure and ground state.", "r²SCAN puts the magnetic metals Cr, Fe and Co too low in energy beside many of their compounds, so one that has been made can seem unstable, most of all where that element is among its competing phases.", "r²SCAN can give a metal moments that are too large, or that the real one lacks, and can choose the wrong order."], "caution": "Some of these results are doubtful; see the notes after them.", "values": {"sites": {"Fe": {"Vzz_1e21_V_per_m2": 5.38, "asymmetry": 0.0}, "Cu1": {"Vzz_1e21_V_per_m2": 0.4, "asymmetry": 0.0, "Vzz_axis": "along c", "isotope": "63Cu", "quadrupole_coupling_size_MHz": 2.15, "highest_NQR_line_MHz": 1.07}, "Cu2": {"Vzz_1e21_V_per_m2": -0.26, "asymmetry": 0.0, "Vzz_axis": "along c", "isotope": "63Cu", "quadrupole_coupling_size_MHz": 1.38, "highest_NQR_line_MHz": 0.691}}}, "structure": {"cell": {"a": 2.528, "c": 8.409}, "sites": [["Fe", "1a", 0, 0, 0], ["Cu", "1b", 0, 0, 0.5], ["Cu", "2h", "1/3", "2/3", 0.2526]], "relaxed_in": "r²SCAN", "starting_structure": "a calculated one from the Alexandria database"}, "ground_state": {"method": "r²SCAN", "program": "dft", "energy_above_hull_meV_per_atom": 95, "magnetic_order": "ferromagnetic"}, "notes_on_the_results": {"notes": ["At Cu1, a coarser mesh of k-points changes the gradient by 22%.", "At Cu2, a coarser mesh of k-points changes the gradient by 24%.", "By Löwdin's projections, Cu1's d orbitals hold 9.80 electrons, and dxy + dx²−y² − (dxz + dyz)/2 − dz² is 0.00, with z along the axis of Vzz; Cu2's d orbitals hold 9.77 electrons, and dxy + dx²−y² − (dxz + dyz)/2 − dz² is +0.02, with z along the axis of Vzz. These counts move charge from anions to cations, so they compare only between sites with like neighbours, and to about 0.03 electron. A positive imbalance makes Vzz more positive, but uneven p orbitals, which aren't counted, often outweigh it.", "At Fe, a coarser mesh of k-points may change the gradient by up to a quarter, or by 0.04 × 10²¹ V/m² where it is small."]}, "run_times": {"this_property": ["r²SCAN single point with electric field gradients, 2 runs (4 atoms, spin-polarised): 46 s (10,240 k-points) and 60 s (27,104 k-points) on 16 vCPUs.", "r²SCAN single point (4 atoms, 5,408 k-points, spin-polarised): 2.9 min on 4 vCPUs (Intel Xeon).", "Together these used 40 vCPU-minutes."]}}